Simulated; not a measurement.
{"step": "SiF2I2* → SiF2I* + I*", "face": "MnP-type RhSi(011)", "about": "Part of a network of reactions for the thermal atomic layer deposition of RhSi on itself. The slab was cut from the crystal at rev-vdW-DF2's lattice (a = 5.570, b = 3.107, c = 6.393 Å), and is 7.0 Å thick, with its lowest 50% of atoms held and Si outermost. In rev-vdW-DF2 it had the lowest surface energy of 38 endings of 9 low-index faces that aren't polar, each in its smallest cell, at chemical potentials midway between those of the film's equilibria with its two neighbouring solids. In rev-vdW-DF2's tests of this slab with Cl, CO and an adatom, a finer k-mesh than the energies' moved an energy of adsorption by up to 0.02 eV (1.2%), and more held layers by 0.05 eV (3.8%), where the percentages are of those energies' mean size. The film is taken to be this form of the crystal, though it may grow in another, or be amorphous.", "method": "Plane-wave PAW DFT in our DFT code. rev-vdW-DF2 made the structures and vibrations, from starts that learned potentials proposed, and r²SCAN+rVV10, optB88-vdW and RPBE are single points on those structures. optB88-vdW is close kin to rev-vdW-DF2, so their agreement shows little, and RPBE has no dispersion, so it binds large fragments too weakly. A star marks what is adsorbed. Each fragment is alone in its cell on a clean face, where a film that grows is crowded and rough. Energies are electronic, with no zero-point energy unless they say so. The slab is Rh48Si48, with its lowest 48 atoms held, in a cell of 1.58 nm² by 25 Å, with a dipole correction. Its k-mesh is 2×2 shifted for structures and 2×2 shifted for energies, which are extrapolated from a Gaussian smearing of 0.2 eV. Each energy had a search for lower electronic states. rev-vdW-DF2's also tested for a magnet, and the other methods have spin only where it found one. Wavenumbers are with the slab held still, so by the reduced mass the stretch of a bond to one of its atoms is too low, by up to about half where that atom is much the lighter. Reactants and products are each at their lowest found, and apart, from runs that aren't among those timed here. For a metal complex that any cycle doses, a whole silane, H2, O2, O3 and N2O, that is only among the forms in which it lands from the gas. Free molecules and solids were relaxed in rev-vdW-DF2 too, in cells and meshes of their own, and each method has one cutoff for them and the slab. Atoms count as bonded within 1.22 times the sum of their covalent radii plus 0.1 Å, and hollows of different stacking aren't told apart.", "search": "The learned potential PET-MAD began 18 scans and 40 guesses with the bonds half made, and refined the lowest, which it also tried at 24 other places. Another learned potential climbed from 32 copies of the lowest tops. DFT tried 4 of the lowest paths, and a lower one may exist. Moves between sites and conformers are taken to be faster than the step. One calculator jumped between all these structures, which is the likely cause of any warning on its trajectory's energy.", "known_errors": ["Against 15 barriers of small molecules on Ru, Rh, Ir and NiAl, derived from measurements (three are those of functionals that match molecular beams, one of them RPBE), the mean absolute error was 0.41 eV (46% of the mean size) in rev-vdW-DF2, 0.50 (55%) in r²SCAN+rVV10, 0.35 (39%) in optB88-vdW and 0.16 (18%) in RPBE. On average rev-vdW-DF2 put the 7 from the gas 0.56 eV (77%) too low, the 5 splittings on the surface 0.29 eV (31%) too low and the 3 recombinations 0.28 eV (22%) too high. In rev-vdW-DF2, 29 differences between them of over 0.2 eV (0.87 on average) were 58% off, and 86% had the right sign. So rev-vdW-DF2 missed our pass mark (0.2 eV and 25%, with differences under 50% off and 85% right in sign). RPBE met it. Trends between faces are barely tested. No measured case had a halogen, a precursor or a large ligand, or was on Mo or a silicide.", "A random 162 steps were searched again on PET-MAD alone, about three times as hard and from another seed. In rev-vdW-DF2 its top was over 0.1 eV lower (about 14% of a typical barrier) in 24, and that much higher in 11. Only 10 of the lower ones were converged saddles that lead to the products, and those were at most 0.5 eV lower.", "As a test of the program alone, VASP made r²SCAN+rVV10 single points on the same structures for 1099 steps of smaller fragments without spin. Its barriers differed from our DFT code's by a mean 0.004 eV (0.6% of their mean size), and by at most 0.03."], "outcome": "The top is a saddle that was converged on DFT's forces, with a negative curvature along its mode. DFT relaxations from its two sides gave the structures before and after it. Those could stop at 0.05 eV/Å, so either may be a shelf and no true minimum.", "top_above_the_reactants_eV": {"rev-vdW-DF2": 0.12, "r²SCAN+rVV10": 0.29, "optB88-vdW": 0.13, "RPBE": 0.26, "range": "0.17 eV, 85% of their mean size (0.17 eV without RPBE)"}, "top_above_the_free_molecule_eV": {"rev-vdW-DF2": -0.58, "r²SCAN+rVV10": -0.44, "optB88-vdW": -0.64, "RPBE": 0.51, "range": "1.15 eV, 212% of their mean size (0.20 eV without RPBE)", "signs": "differ, but only by RPBE's"}, "reaction_energy_eV": {"rev-vdW-DF2": -1.55, "r²SCAN+rVV10": -1.64, "optB88-vdW": -1.48, "RPBE": -1.15, "range": "0.49 eV, 34% of their mean size (0.16 eV without RPBE)", "signs": "agree"}, "rates": {"about": "By transition-state theory, at kT/h over the highest in free energy of the top and the two sides, with no tunnelling, diffusion or count of equivalent paths. Where two fragments meet, a constant is per site, and is to be multiplied by both coverages. The adsorbate's atoms vibrate harmonically on a rigid slab, with imaginary modes and those under 50 cm⁻¹ raised to that, which understates the entropy of what is loosely bound.", "°C": [200, 300, 400], "forward": {"rev-vdW-DF2_zero_point_change_to_the_top_eV": -0.03, "rev-vdW-DF2_prefactor_over_the_top_at_300_°C_per_s": "7.1e+12", "log10_rate_constant_per_s": {"rev-vdW-DF2": [11.9, 12.1, 12.2], "r²SCAN+rVV10": [10.0, 10.6, 10.9], "optB88-vdW": [11.8, 12.0, 12.2], "RPBE": [10.4, 10.8, 11.2], "range": [1.9, 1.5, 1.3], "range_without_RPBE": [1.9, 1.5, 1.3]}}, "backward": {"rev-vdW-DF2_zero_point_change_to_the_top_eV": -0.02, "rev-vdW-DF2_prefactor_over_the_top_at_300_°C_per_s": "1.1e+13", "log10_rate_constant_per_s": {"rev-vdW-DF2": [-4.5, -1.4, 0.7], "r²SCAN+rVV10": [-7.3, -3.7, -1.2], "optB88-vdW": [-3.9, -1.0, 1.2], "RPBE": [-1.9, 0.8, 2.6], "range": [5.4, 4.5, 3.8], "range_without_RPBE": [3.4, 2.7, 2.4]}}, "from_the_gas": {"about": "Of an ideal gas that is trapped at every collision, and then either leaves or takes this step, on 15 sites a nm².", "collisions_per_site_and_s_at_10_Pa": [4500.0, 4100.0, 3800.0], "log10_chance_per_collision": {"rev-vdW-DF2": [0.0, -0.1, -0.2], "r²SCAN+rVV10": [-0.2, -0.5, -0.8], "optB88-vdW": [0.0, 0.0, -0.1], "RPBE": [-9.8, -8.6, -7.8], "range": [9.8, 8.6, 7.7], "range_without_RPBE": [0.2, 0.5, 0.7]}}}, "in_rev-vdW-DF2": {"apart": {"SiF2I2*": "I to 1 Si; I to 1 Rh", "SiF2I*": "Si to 2 Rh; I to 1 Si", "I*": "I to 2 Rh and 1 Si"}, "along_the_path": {"before": {"eV_against_the_top_on_the_structures_mesh": -0.12, "parting_Si2–I5_Å": 2.48, "bonded": "I to 1 Si; I to 1 Rh"}, "top": {"eV_against_the_top_on_the_structures_mesh": 0.0, "parting_Si2–I5_Å": 2.86, "bonded": "I to 1 Si; I to 2 Rh"}, "after": {"eV_against_the_top_on_the_structures_mesh": -0.18, "parting_Si2–I5_Å": 3.64, "bonded": "F to 1 Si; I to 1 Si; I to 2 Rh and 1 Si"}}, "at_the_top": {"bonds_to_the_slab_Å": {"I4–Si(s)": [2.68], "I5–Rh(s)": [2.78, 2.9]}, "own_bonds_Å": {"F1–Si2": 1.62, "Si2–F3": 1.61, "Si2–I4": 2.73, "Si2–I5": 2.86}, "bader_charge_e": -0.31, "bader_charges_e": {"F1": -0.86, "Si2": 1.84, "F3": -0.85, "I4": -0.32, "I5": -0.11}, "work_function_eV": {"clean": 4.84, "with_it": 4.99}, "d_band_centre_of_the_bonded_atoms_when_clean_eV": -2.06, "largest_move_of_a_slab_atom_Å": 0.14, "wavenumbers_cm-1": "42i 26 31 39 47 67 88 95 104 106 132 279 319 765 827", "structure_Å": "F1 0.00 0.00 3.13; Si2 -0.12 -1.54 3.64; F3 -0.33 -1.38 5.23; I4 -2.62 -2.15 2.74; I5 1.68 -2.84 1.84; Si(s) -1.97 -2.30 0.14; Rh(s) 2.99 -3.06 -0.74; Rh(s) 0.34 -2.03 -0.46"}}, "notes": ["SiF2I2* is taken as it lands from the gas, with no full bond from its Si to the slab. A form with one may be much lower, and may be the one in which it lands on another face.", "In RPBE the reactant lies above the free molecule at this structure, so that method's rates here mean little."], "run_times": ["a search for a fragment's poses with the learned potential PET-MAD (101 atoms): 519 s on 16 vCPUs (Intel Xeon).", "a search for a step's saddles with the learned potential PET-MAD (101 atoms): 1,223 s on 16 vCPUs (Intel Xeon).", "rev-vdW-DF2 search for a saddle and its ends in our DFT code, with the learned potential PET-MAD choosing the steps, 2 runs (101 atoms): 618 to 908 s each on 16 vCPUs (AMD EPYC, Intel Xeon).", "rev-vdW-DF2 relaxation of a slab in our DFT code (96 atoms): 34 s on 16 vCPUs (AMD EPYC).", "rev-vdW-DF2 single point on a slab in our DFT code, with a search for lower electronic states, 3 runs (96 to 101 atoms): 30 to 260 s each on 16 vCPUs (AMD EPYC).", "r²SCAN+rVV10 single point on a slab in our DFT code, with a search for lower electronic states, 2 runs (96 to 101 atoms): 138 to 175 s each on 16 vCPUs (AMD EPYC).", "optB88-vdW single point on a slab in our DFT code, with a search for lower electronic states, 2 runs (96 to 101 atoms): 26 to 131 s each on 16 vCPUs (AMD EPYC, Intel Xeon).", "RPBE single point on a slab in our DFT code, with a search for lower electronic states, 2 runs (96 to 101 atoms): 19 to 106 s each on 16 vCPUs (AMD EPYC, Intel Xeon).", "searches for saddles and their ends with a learned potential, and not DFT (101 atoms): 28 s on one shared H100.", "rev-vdW-DF2 force constants of an adsorbate by finite differences in our DFT code (101 atoms): 827 s on 16 vCPUs (Intel Xeon)."]}